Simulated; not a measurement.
{"formula": "Mn3Fe2Sb(PO4)6", "space_group": "P1", "property": "Mössbauer parameters", "of": {"nucleus": "121Sb"}, "method": {"name": "r²SCAN", "program": "dft", "known_error": "In our tests its isomer shifts missed 16 measured ones by 0.5 mm/s on average, and its quadrupole couplings missed 83 measured ones of various elements, three of them Sb's, by 10% in the median."}, "notes": ["The parameters are for atoms at rest. Velocities are for the γ ray of 37.13 keV. They are calculated without the U, on the structure and in the magnetic order that r²SCAN+U gave. The coupling is eQVzz, for the ground level's tabulated quadrupole moment Q of −543 mb (Stone, IAEA, INDC(NDS)-0833, 2021).", "The hyperfine field rests on the calculated magnetic order, leaves out its orbital and dipolar parts, and isn't given as a value. At Sb in Pd₂MnSb it was 15% too large (Phys. Rev. C 13, OSTI 7362589).", "The isomer shift is against InSb, from the density at the nucleus by a straight line that is fitted to the measured shifts of 16 sites. In our tests that line put InSb itself at +0.47 mm/s, and not at zero. How well it ranks similar crystals hasn't been tested.", "Spin–orbit coupling is left out, which can move the gradients at and beside Sb. In our tests it moved some heavy elements' by next to nothing, and Bi's in Bi₂Se₃ by over half.", "The gradients are those of the magnetic state, whose order, uneven filling of the orbitals or slight distortion can give a site a gradient or an asymmetry that the structure's symmetry forbids.", "Where the asymmetry is near 1, the signs and Vzz's axis say little.", "The remaining notes are on the crystal's structure and ground state.", "In our tests on oxides, the gap in r²SCAN with a U missed measured ones by 0.5 eV on average, and was about as often too wide as too narrow.", "r²SCAN+U can choose the wrong magnetic order, or give one to a crystal that really has none.", "With a U, an order of the d orbitals can distort a crystal far more than it really does."], "caution": "Some of these results are doubtful; see the notes after them.", "values": {"sites": {"Sb": {"isomer_shift_mm_per_s": 9.47, "quadrupole_coupling_mm_per_s": -1.94, "Vzz_1e21_V_per_m2": 4.42, "asymmetry": 0.92, "Vzz_axis": "towards a neighbouring O", "contact_hyperfine_field_T": null}}}, "structure": {"cell": {"a": 8.243, "b": 8.51, "c": 8.594, "alpha": 60.61, "beta": 62.02, "gamma": 89.56}, "sites": [["Mn", "1a", 0, 0, 0], ["Mn", "1a", 0.1379, 0.7037, 0.5827], ["Mn", "1a", 0.5041, 0.5031, 0.9949], ["Fe", "1a", 0.0869, 0.3666, 0.266], ["Fe", "1a", 0.5713, 0.8548, 0.288], ["Sb", "1a", 0.6416, 0.2135, 0.5718], ["P", "1a", 0.3037, 0.3996, 0.5004], ["P", "1a", 0.3205, 0.8136, 0.7828], ["P", "1a", 0.3272, 0.1088, 0.0728], ["P", "1a", 0.8146, 0.6055, 0.4992], ["P", "1a", 0.821, 0.31, 0.0821], ["P", "1a", 0.8207, 0.8901, 0.794], ["O", "1a", 0.0003, 0.8546, 0.6672], ["O", "1a", 0.0065, 0.6667, 0.4668], ["O", "1a", 0.1385, 0.0341, 0.1085], ["O", "1a", 0.1438, 0.2482, 0.7143], ["O", "1a", 0.1468, 0.8605, 0.898], ["O", "1a", 0.2801, 0.413, 0.3283], ["O", "1a", 0.3104, 0.2804, 0.0921], ["O", "1a", 0.3161, 0.6247, 0.9545], ["O", "1a", 0.3319, 0.5959, 0.4674], ["O", "1a", 0.3337, 0.794, 0.6091], ["O", "1a", 0.3716, 0.9624, 0.2292], ["O", "1a", 0.4976, 0.1712, 0.8487], ["O", "1a", 0.5048, 0.367, 0.4572], ["O", "1a", 0.509, 0.9723, 0.6554], ["O", "1a", 0.6326, 0.3508, 0.1122], ["O", "1a", 0.6368, 0.7404, 0.9117], ["O", "1a", 0.644, 0.5353, 0.7128], ["O", "1a", 0.7851, 0.755, 0.3279], ["O", "1a", 0.8043, 0.1151, 0.1132], ["O", "1a", 0.8134, 0.9185, 0.9609], ["O", "1a", 0.8312, 0.0884, 0.6186], ["O", "1a", 0.8346, 0.2824, 0.2751], ["O", "1a", 0.8378, 0.4351, 0.4643], ["O", "1a", 0.9993, 0.4626, 0.8892]], "relaxed_in": "r²SCAN+U (U = 1.7 eV on Mn and 2.5 eV on Fe)", "starting_structure": "a calculated one from the Materials Project"}, "ground_state": {"method": "r²SCAN+U", "program": "dft", "energy_above_hull_meV_per_atom": 67, "magnetic_order": "antiferromagnetic"}, "notes_on_the_results": {"notes": ["At Sb the calculation gives a contact hyperfine field of size 4.7 T.", "By Löwdin's projections, Sb's valence shell holds 0.93 s and 1.67 p electrons, of which the p orbital along the axis of Vzz holds 0.55 electrons, and the two across it 0.56 each on average. These counts move charge from anions to cations, so they compare only between sites with like neighbours, and to about 0.03 electron. In our tests an imbalance of under 0.2 electron followed the gradient poorly. In a few test crystals an s electron was worth about −19 mm/s of shift, and a p electron +1.", "By the DFT code in r²SCAN the crystal is a metal, with moments of up to 3.50 μB, so these values are of another state than the DFT code's in r²SCAN+U.", "The remaining notes are on the crystal's structure and ground state.", "The crystal's relaxation began in space group R3 with 36 atoms in the primitive cell, and didn't keep that symmetry.", "The electrons with a U may settle in several states, and this is the lowest that a search found in this cell."]}, "run_times": {"this_property": ["r²SCAN single point, 3 runs (72 atoms, spin-polarised): from 2.0 min (12 k-points) to 38 min (96 k-points) on 16 vCPUs (AMD EPYC), summing to 73 min.", "r²SCAN single point with electric field gradients, 2 runs (72 atoms, spin-polarised): 17 min (64 k-points) and 61 min (120 k-points) on 16 vCPUs (AMD EPYC).", "Together these used 40 vCPU-hours."]}}